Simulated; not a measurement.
{"formula": "VW3Se8", "space_group": "P-6m2", "property": "magnetic moments under pressure", "method": {"name": "r²SCAN+rVV10, from cells of slightly less and more volume with the shape and atoms relaxed, at 0 K", "program": "dft", "known_error": "In our tests of r²SCAN on three strongly magnetic metals, the net moment's fall with pressure was within 12% of the measured one in two of them, but three times too small in YFe₂, and in 29 crystals whose d ln m/d ln V was 1 or more, another meta-GGA found no magnetic order in half, and typically differed by a factor of two in the rest."}, "notes": ["Its molecules, chains or layers are only weakly bound to one another, so the modulus, and any slope per GPa, is rough.", "The values leave out spin–orbit coupling.", "The remaining notes are on the crystal's structure and ground state.", "r²SCAN+rVV10 can give a metal moments that are too large, or that the real one lacks, and can choose the wrong order."], "caution": "Some of these results are doubtful; see the notes after them.", "structure": {"cell": {"a": 3.31, "c": 26.272}, "sites": [["V", "1a", 0, 0, 0], ["W", "1d", "1/3", "2/3", 0.5], ["W", "2h", "1/3", "2/3", 0.2466], ["Se", "2g", 0, 0, 0.4368], ["Se", "2h", "1/3", "2/3", 0.0604], ["Se", "2i", "2/3", "1/3", 0.1833], ["Se", "2i", "2/3", "1/3", 0.3098]], "relaxed_in": "r²SCAN+rVV10", "starting_structure": "a calculated one, made by putting other elements into a structure from the Materials Project or the Crystallography Open Database and relaxing it with the learned potential PET-OMat"}, "values": {"log_moment_slope_with_log_volume": 0.51, "hydrostatic_bulk_modulus_GPa": 34.9}, "ground_state": {"method": "r²SCAN+rVV10", "program": "dft", "energy_above_hull_meV_per_atom": 6, "magnetic_order": "ferromagnetic", "kind_of_order_is_decided_in_this_method": false}, "notes_on_the_results": {"notes": ["With 2% less and more volume (steps of 0.02 in ln V), and the shape and atoms relaxed, in the same magnetic order, the pressure changes by +0.79 and −0.61 GPa, which is a bulk modulus of 34.9 GPa. Each 1% of volume changes a by 0.10% and c by 0.80%.", "The integral of the spin density's size, which is 0.13 μB per atom, changes by −1.09% when squeezed and by +0.93% when stretched, so d ln m/d ln V is 0.51. The net moment changes by −0.004 and +0.003 μB per formula unit.", "Its elastic constants didn't settle whether the structure is mechanically stable, and these results are for it with its symmetry kept.", "The remaining notes are on the crystal's structure and ground state.", "The magnetic order is undecided, since the lowest states are too close to rank with confidence.", "The V ions lie on a symmetry axis and, by a rough count from the net moment, may have their d level partly filled, and no run started from a Jahn–Teller distortion that alternates from ion to ion. So r²SCAN+rVV10 could have missed a gap that needs such a distortion, or an order of the orbitals or charges.", "The ground state's bands, in r²SCAN+rVV10, touch or overlap only slightly, and that functional can close a real gap."]}, "run_times": {"this_property": ["r²SCAN+rVV10 relaxation in a fixed cell, 5 runs (12 atoms, 450 k-points, spin-polarised): from 39 s (1 step) to 1.9 min (4 steps) on 16 vCPUs (AMD EPYC), summing to 6.9 min."]}}